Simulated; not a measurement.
{"formula": "Cs2Na2B10O17", "space_group": "C2/c", "property": "Bader charges", "method": {"name": "r²SCAN, with Bader's analysis of the density", "program": "our DFT code", "known_error": "In our tests on over 100 crystals, our DFT code's and VASP's mean charges of an element differed by 0.01 e in the median, and by about 0.3 e at most, in perchlorates, where our DFT code's match a calculation with all the electrons."}, "notes": ["A Bader charge is not an oxidation state: in a salt it's usually smaller, and in an alloy it also counts how the atoms share the space.", "Our own script averages the atoms' charges, and gives any maximum of the density on a bond between two like atoms of a non-metal or metalloid to those atoms.", "The remaining notes are on the crystal's structure and ground state.", "The gap in r²SCAN is typically 20 to 30% too narrow, by our tests."], "values": {"mean_charges_e": {"Cs": 0.9, "Na": 0.9, "B": 2.43, "O": -1.64}, "mean_basin_volumes_Å3": {"Cs": 37.0, "Na": 8.6, "B": 1.4, "O": 15.7}}, "structure": {"cell": {"a": 21.751, "b": 6.574, "c": 11.062, "beta": 105.41}, "sites": [["Cs", "8f", 0.0616, 0.1929, 0.0977], ["Na", "8f", 0.2339, 0.0405, 0.184], ["B", "8f", 0.0558, 0.2994, 0.7381], ["B", "8f", 0.1463, 0.3204, 0.6434], ["B", "8f", 0.1566, 0.1365, 0.8523], ["B", "8f", 0.168, 0.2221, 0.4396], ["B", "8f", 0.1814, 0.4273, 0.007], ["O", "4e", 0, 0.6119, 0.25], ["O", "8f", 0.0791, 0.3621, 0.6422], ["O", "8f", 0.0853, 0.1565, 0.8226], ["O", "8f", 0.1462, 0.1761, 0.5404], ["O", "8f", 0.1733, 0.0818, 0.3533], ["O", "8f", 0.1747, 0.4825, 0.1216], ["O", "8f", 0.1818, 0.2262, 0.979], ["O", "8f", 0.1822, 0.2333, 0.7596], ["O", "8f", 0.185, 0.4222, 0.4201]], "relaxed_in": "r²SCAN", "starting_structure": "a measured one from the Crystallography Open Database"}, "ground_state": {"method": "r²SCAN", "program": "our DFT code", "energy_above_hull_meV_per_atom": 0, "magnetic_order": "none"}, "notes_on_the_results": {"notes": ["The basins leave out 2% of the cell, where the density is under 0.001 electrons per bohr³."]}, "run_times": {"this_property": ["Our DFT code, r²SCAN single point with Bader charges (62 atoms, 72 k-points): 60 s on 16 vCPUs (AMD EPYC)."]}}